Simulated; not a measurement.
{"formula": "Co3Ge", "space_group": "P6_3/mmc", "property": "Bader charges", "method": {"name": "r²SCAN, with Bader's analysis of the density", "program": "our DFT code", "known_error": "In our tests on over 100 crystals, our DFT code's and VASP's mean charges of an element differed by 0.01 e in the median, and by about 0.3 e at most, in perchlorates, where our DFT code's match a calculation with all the electrons."}, "notes": ["A Bader charge is not an oxidation state: in a salt it's usually smaller, and in an alloy it also counts how the atoms share the space.", "Our own script averages the atoms' charges, and gives any maximum of the density on a bond between two like atoms of a non-metal or metalloid to those atoms.", "Electrons between the atoms, as in an electride, count as an atom's unless the density has a maximum there.", "The remaining notes are on the crystal's structure and ground state.", "r²SCAN puts the magnetic metals Cr, Fe and Co too low in energy beside many of their compounds, so one that has been made can seem unstable, most of all where that element is among its competing phases.", "r²SCAN can give a metal moments that are too large, or that the real one lacks, and can choose the wrong order."], "caution": "The crystal's structure or ground state is in some doubt; see the notes after the results.", "structure": {"cell": {"a": 5.019, "c": 4.137}, "sites": [["Co", "6h", 0.8337, 0.6674, 0.25], ["Ge", "2c", "1/3", "2/3", 0.25]], "relaxed_in": "r²SCAN", "starting_structure": "a calculated one from the Open Quantum Materials Database"}, "values": {"mean_charges_e": {"Co": 0.02, "Ge": -0.06}, "mean_basin_volumes_Å3": {"Co": 10.7, "Ge": 13.0}}, "ground_state": {"method": "r²SCAN", "program": "our DFT code", "energy_above_hull_meV_per_atom": 117, "magnetic_order": "ferromagnetic", "kind_of_order_is_decided_in_this_method": false}, "notes_on_the_results": {"notes": ["The remaining notes are on the crystal's structure and ground state.", "Another structure of this formula, one built by analogy with a form of Fe₃Ge, in space group Fm-3m, lies 83 meV per atom below the crystal.", "The magnetic order is undecided, since the lowest states are too close to rank with confidence."]}, "run_times": {"this_property": ["Our DFT code, r²SCAN single point with Bader charges (8 atoms, 1,200 k-points, spin-polarised): 53 s on 4 vCPUs (AMD EPYC)."]}}